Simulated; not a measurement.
{"formula": "RbK3O2", "space_group": "P-4m2", "property": "Bader charges", "method": {"name": "r²SCAN, with Bader's analysis of the density", "program": "our DFT code", "known_error": "In our tests on over 100 crystals, our DFT code's and VASP's mean charges of an element differed by 0.01 e in the median, and by about 0.3 e at most, in perchlorates, where our DFT code's match a calculation with all the electrons."}, "notes": ["A Bader charge is not an oxidation state: in a salt it's usually smaller, and in an alloy it also counts how the atoms share the space.", "Our own script averages the atoms' charges, and gives any maximum of the density on a bond between two like atoms of a non-metal or metalloid to those atoms.", "The remaining notes are on the crystal's structure and ground state.", "The gap in r²SCAN is typically 20 to 30% too narrow, by our tests."], "structure": {"cell": {"a": 4.574, "c": 6.468}, "sites": [["Rb", "1a", 0, 0, 0], ["K", "1b", 0.5, 0.5, 0], ["K", "1c", 0.5, 0.5, 0.5], ["K", "1d", 0, 0, 0.5], ["O", "2g", 0, 0.5, 0.257]], "relaxed_in": "r²SCAN", "starting_structure": "a calculated one from the Open Quantum Materials Database"}, "values": {"mean_charges_e": {"Rb": 0.74, "K": 0.77, "O": -1.53}, "mean_basin_volumes_Å3": {"Rb": 26.4, "K": 21.0, "O": 22.5}}, "ground_state": {"method": "r²SCAN", "program": "our DFT code", "energy_above_hull_meV_per_atom": 9, "magnetic_order": "none"}, "run_times": {"this_property": ["Our DFT code, r²SCAN single point with Bader charges (6 atoms, 256 k-points): 4 s on 4 vCPUs (AMD EPYC)."]}}